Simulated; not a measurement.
{"title": "A matched pair for the selective deposition of Cu: Cu(dmap)₂, with no inhibitor, on Ru(0001) and on SiO₂", "precursor": "Cu(dmap)₂ [bis(1-dimethylamino-2-propoxo)copper]", "co-reactant": "H₂ [hydrogen]", "series": ["Selective deposition: each precursor, with no inhibitor, on two surfaces. The first is bare Ru(0001), and the second is amorphous SiO₂ with 4.1 OH per nm²"], "method": "Plane-wave PAW DFT, on periodic slabs. Learned potentials quenched any glass and proposed the poses and paths, and r²SCAN+rVV10 refined the lowest, so it gives the structures, bond lengths and charges. The other functionals' energies are single points on those structures, with hybrids only where the slab has a gap. A lower pose or path may exist, and only a few sorts of first reaction were searched.", "known_errors": "Such calculations failed our test of whether they predict a measured selectivity. A kinetic rule, which we fixed beforehand, turned their energies into a call of growth on one surface, on the other, or with no selectivity. It was right for 22 of 50 published cases (44%), where always saying “no selectivity” is right for 25. Of the 25 selective cases it got 6 and had 3 backwards, and it called 9 of the other 25 selective. Where all the functionals agreed it was right for 19 of 38. On 24 further cases it got 11, as does that same guess. This tests the slabs, the energies and that rule together, and says nothing of any one energy's accuracy. The simpler comparisons of rates that are given here weren't tested themselves, and neither they nor the methods' agreement should be read as a forecast of whether or where a film grows. Each surface is one small, ideal patch, which is taken to stay as it is. A rate is that of the most reactive site that was found, however scarce, so a face with few such sites can seem as reactive as one with many. Steps, grain boundaries, dirt, later reactions, the precursor's decomposition in the gas and the growth of nuclei are left out, so a ratio of first steps' rates isn't a film's selectivity. This method's transition states missed our check against measurements: r²SCAN+rVV10 put 18 of 19, mostly of small molecules on silicon and metals, lower against the gas than experiments do, and was off by 0.38 eV on average (76% of their mean size, or 3.7 decades in a rate at 250 °C), and rev-vdW-DF2 by 0.30 eV (59%). A second check judged r²SCAN+rVV10's mean errors by pass marks that we fixed beforehand. Its measurements are mostly of small molecules, and its desorptions mostly of weakly bound ones, near 200 K. The 55 free-energy barriers to desorption from metals were 22% off, mostly too high, which passes, but is no better than guessing one value for all (rev-vdW-DF2 was 30% off, mostly too low, and misses). Without Au and Ag r²SCAN+rVV10's error is 32%, which would miss. The 31 on bare oxides and graphite were 18% off, which passes (rev-vdW-DF2 was 29% off, and misses). The 20 prefactors of desorption were 1.5 decades off, mostly too high, which only just passes, but is no better than guessing one value for all. The 16 free-energy barriers to a first reaction on metals were 26% off, mostly too low, which misses (rev-vdW-DF2 was 26% off, mostly too low, and misses). The 14 free-energy barriers to a layer's decomposition on metals were 51% off, mostly too high, which misses, and is no better than guessing one value for all (rev-vdW-DF2 was 50% off, and misses). The worst was four times too high, in a perfect layer that left its fragments no free site, and 3 more layers gave no value. The 10 chances that a precursor reacts at a collision were 4.2 decades off, too high in 8, which misses, and is no better than guessing one value for all (rev-vdW-DF2 was 4.0 decades off, too high in 8, and misses). About half of those references are our estimates from the dose that saturates a face, whereas the calculation is for its best site. The 12 chances that H₂ or CH₄ reacts at a collision with a metal were 1.6 decades off, too high in 12, which passes (rev-vdW-DF2 was 1.0 decades off, too high in 10, and passes). The 43 full layers' densities were 27% off, which misses. On metals the outcome was right for 42 of 43 molecules that react on heating, and 18 of 27 that leave whole, which misses. Another 5 of its slowest cases hadn't ended. No rate was checked for a precursor of Mo, Ru or Hf, on a native oxide, or for any precursor on a layer. The SiO₂ slab isn't in its lowest form. The values here count from the slab as it was prepared, unless they say otherwise.", "definitions": "Energies are electronic ones, in eV, with no zero-point term. A binding energy, a top and a reaction energy count from the surface and the molecule apart, and are negative where they lie lower. A reaction's top is its highest saddle, or what stands in for one, and its products may lie higher still. Its barrier is that top above the whole molecule's bound state, as it's given. No barrier was searched between that state and the gas or a path's start, so the desorption barrier is taken as the binding's size. A reaction's values are those of the site where its path was followed, and its product may lie lower at another. A table of the fastest reaction's rates takes each method's own fastest at each temperature. A star marks what is bound to the surface, and ·H a molecule or ligand that has taken up a hydrogen.", "rates": {"about": "Rates are by transition-state theory, from each named method's energies on r²SCAN+rVV10's structures, with a value for each temperature. The spread is the range of the methods' logarithms. rev-vdW-DF2 and optB88-vdW are close kin, so their agreement shows little. Gases are ideal, with their translation, rigid rotation, symmetry number and spin. Calculated vibrations are r²SCAN+rVV10's harmonic ones, of the whole molecule and of the surface's light atoms that it engages. A small imaginary one counts as real, and any under 50 cm⁻¹ is raised to that. Estimated vibrations come from a rule of ours, which turns a gas's rigid motions into soft vibrations and is fitted to calculated ones, so their prefactors are only typical ones. On 919 calculated states, most of them outside that fit, it misses the free energy's thermal part by 12% on average (about 13-fold in a rate at 280 °C), and by far more with bulky ligands, so it's shifted to match a like calculated state where there is one. Every site is taken to cover 0.2 nm², to match the calculated one, to ignore its neighbours and to trap each molecule that strikes it while it's empty. Desorption follows from that by detailed balance. “At once” marks a constant over kT/h, about 10¹³ s⁻¹, where this theory fails and no spread is given. A reaction's rate is how fast an unreacted site is converted for good, if that were its only reaction. A product can fall back until its by-product leaves, or until a further step uses it up, which is assumed to take a second. Only the time that a site spends unreacted is counted, so a rate can exceed that step's. An H atom that splits off an arriving molecule on a metal is assumed not to return. The rate includes the wait for a molecule, so it can't exceed the collisions, and methods that all reach that limit may still differ on the barrier. Tunnelling, other conformers and a weakly bound molecule's free gliding are left out, so the spread isn't the whole error. These are single steps on an ideal face, and not rates of growth.", "celsius": [150, 250, 350], "pressures_Pa": {"precursor": 10, "co-reactant": 100}}, "surfaces": {"Ru(0001)": {"is": "bare Ru(0001)", "work_function_eV": {"r²SCAN+rVV10": 5.14}}, "SiO₂": {"is": "amorphous SiO₂ with 4.1 OH per nm²", "note": "This is one patch of 1.5 nm² of one glass, whose sites differ from each other and from other patches'. It has strained small rings, and hollows about 5 Å deep.", "slab's_band_edges_from_the_vacuum_eV": {"r²SCAN+rVV10": {"highest_filled": -8.15, "lowest_empty": -1.93}, "HSE06-D3(BJ)": {"highest_filled": -9.09, "lowest_empty": -1.75}}}}, "precursor_on_the_clean_surfaces": {"Ru(0001)": {"cell": "1.57 nm², 100 atoms before the gas, 3×3 k-points and 540 eV", "doubts": ["Some of these results are doubtful; see the notes after them."], "whole_molecule": {"held_by": "3 bonds between its Cu and the face's Ru, 4 bonds between its O and the face's Ru and 1 bond between its N and the face's Ru", "shortest_distances_Å": {"its Cu to the face's Ru": 2.44, "its O to the face's Ru": 2.07, "its N to the face's Ru": 2.33}, "its_most_stretched_bond": "Cu–N, by 158%", "bader_charge_of_the_bound_molecule_e": -0.63, "binding_energy_eV": {"r²SCAN+rVV10": -4.49, "rev-vdW-DF2": -4.08, "optB88-vdW": -4.17, "spread": "0.41 eV (9%)"}, "vibrations": "calculated", "desorption": {"log10_prefactor_per_second_at_250_C": 19.3, "log10_rate_constant_per_second": {"r²SCAN+rVV10": [-33.8, -23.6, -16.7], "rev-vdW-DF2": [-28.9, -19.7, -13.4], "optB88-vdW": [-29.9, -20.5, -14.1], "spread": [4.9, 3.9, 3.3]}}}, "fastest_reaction_by_r²SCAN+rVV10_at_250_C": {"equation": "Cu(dmap)₂ → C₁₀H₂₃CuN₂O₂* + H*, by C–H scission", "sort": "scission of one of its C–H bonds", "lengths_at_its_top_Å": {"C–H, parting": 1.47}, "bader_charge_of_the_gas's_atoms_at_its_end_e": -1.14, "barrier_eV": {"r²SCAN+rVV10": 0.7, "rev-vdW-DF2": 0.74, "optB88-vdW": 0.87, "spread": "0.17 eV (24%)"}, "reaction_energy_eV": {"r²SCAN+rVV10": -4.97, "rev-vdW-DF2": -4.45, "optB88-vdW": -4.36, "spread": "0.61 eV (12%)"}, "vibrations": "calculated", "log10_prefactor_per_second_at_250_C": 12.5}, "log10_rate_of_the_fastest_reaction_per_site_per_second": {"r²SCAN+rVV10": [4.2, 4.1, 4.1], "rev-vdW-DF2": [4.2, 4.1, 4.1], "optB88-vdW": [3.7, 4.1, 4.1], "spread": [0.5, 0.0, 0.0]}, "other_reactions": [{"equation": "Cu(dmap)₂ → Cu(dmap)* + dmap*", "doubts": ["Some of these results are doubtful; see the notes after them."], "r²SCAN+rVV10": {"reaction_energy_eV": -4.75}, "notes_on_the_results": {"doubts": ["One of its bonds parts where no saddle was located, so its saddle is that of another stage.", "Its reaction energy is that of a lower form of the product, to which no way was calculated."]}}], "notes_on_the_results": {"doubts": ["The bound molecule has a bond far longer than in the gas (Cu–N, by 158%), so it's only loosely called whole. Its binding, and the barriers that count from it, are those of a molecule that has already opened or partly come apart."]}}, "SiO₂": {"cell": "1.45 nm², 101 atoms before the gas, 1×1 k-points and 540 eV", "whole_molecule": {"held_by": "2 hydrogen bonds between its O and the face's H", "shortest_distances_Å": {"its O to the face's H": 1.37}, "bader_charge_of_the_bound_molecule_e": 0.2, "binding_energy_eV": {"r²SCAN+rVV10": -2.03, "rev-vdW-DF2": -1.91, "optB88-vdW": -2.25, "HSE06-D3(BJ)": -2.11, "ωB97M-V": -2.01, "spread": "0.34 eV (17%)"}, "vibrations": "calculated", "desorption": {"log10_prefactor_per_second_at_250_C": 20.0, "log10_rate_constant_per_second": {"r²SCAN+rVV10": [-3.9, 0.7, 3.8], "rev-vdW-DF2": [-2.4, 1.9, 4.8], "optB88-vdW": [-6.4, -1.4, 2.0], "HSE06-D3(BJ)": [-4.8, -0.1, 3.2], "ωB97M-V": [-3.6, 1.0, 4.0], "spread": [4.0, 3.3, 2.8]}}}, "fastest_reaction_by_r²SCAN+rVV10_at_250_C": {"equation": "O–H* + Cu(dmap)₂ → O–Cu(dmap)* + Hdmap", "sort": "exchange of its dmap with the face's O–H", "reaction_energy_with_the_by_product_in_the_gas_eV": {"r²SCAN+rVV10": -0.61, "rev-vdW-DF2": -0.71, "optB88-vdW": -0.88, "HSE06-D3(BJ)": -0.87, "ωB97M-V": -0.67, "spread": "0.27 eV (44%)"}, "desorption_barrier_of_the_by_product_eV": {"r²SCAN+rVV10": 1.17, "rev-vdW-DF2": 0.89, "optB88-vdW": 1.08, "HSE06-D3(BJ)": 1.02, "ωB97M-V": 1.24, "spread": "0.35 eV (30%)"}, "vibrations": "calculated", "notes_on_the_results": {"doubts": ["Its energy rises all the way to its products, with no transition state."]}}, "log10_rate_of_the_fastest_reaction_per_site_per_second": {"r²SCAN+rVV10": [2.5, 4.1, 4.1], "rev-vdW-DF2": [4.2, 4.1, 4.1], "optB88-vdW": [3.2, 4.1, 4.1], "HSE06-D3(BJ)": [4.1, 4.1, 4.1], "ωB97M-V": [3.4, 4.1, 4.1], "spread": [1.7, 0.0, 0.0]}}}, "co_reactant_on_the_clean_surface": {"Ru(0001)": {"cell": "1.01 nm², 64 atoms before the gas, 3×3 k-points and 510 eV", "doubts": ["Some of these results are doubtful; see the notes after them."], "whole_molecule": {"held_by": "2 bonds between its H and the face's Ru", "shortest_distances_Å": {"its H to the face's Ru": 1.7}, "its_most_stretched_bond": "H–H, by 28%", "bader_charge_of_the_bound_molecule_e": -0.07, "binding_energy_eV": {"r²SCAN+rVV10": -0.68, "rev-vdW-DF2": -0.51, "optB88-vdW": -0.43, "spread": "0.25 eV (37%)"}, "vibrations": "calculated", "desorption": {"log10_prefactor_per_second_at_250_C": 14.7, "log10_rate_constant_per_second": {"r²SCAN+rVV10": [7.1, 8.5, 9.5], "rev-vdW-DF2": [9.1, 10.2, 10.9], "optB88-vdW": [10.1, 11.0, 11.6], "spread": [3.0, 2.5, 2.1]}}}, "fastest_reaction_by_r²SCAN+rVV10_at_250_C": {"equation": "H₂ → H* + H*", "doubts": ["Some of these results are doubtful; see the notes after them."], "sort": "scission of its H–H bond", "lengths_at_its_top_Å": {"H–H, parting": 1.17}, "bader_charge_of_the_gas's_atoms_at_its_end_e": -0.56, "barrier_eV": {"r²SCAN+rVV10": 0.02, "rev-vdW-DF2": 0.03, "optB88-vdW": 0.04, "spread": "0.02 eV"}, "top_eV": {"r²SCAN+rVV10": -0.66, "rev-vdW-DF2": -0.48, "optB88-vdW": -0.38, "spread": "0.28 eV (42%)"}, "reaction_energy_eV": {"r²SCAN+rVV10": -1.38, "rev-vdW-DF2": -1.17, "optB88-vdW": -1.04, "spread": "0.34 eV (25%)"}, "vibrations": "calculated", "notes_on_the_results": {"doubts": ["By r²SCAN+rVV10 at 250 °C its H could return within a second, so its rate holds only if that H is carried off."]}}, "log10_rate_of_the_fastest_reaction_per_site_per_second": {"r²SCAN+rVV10": [6.3, 6.2, 6.2], "rev-vdW-DF2": [6.3, 6.2, 6.2], "optB88-vdW": [6.3, 6.2, 6.2], "spread": [0.0, 0.0, 0.0]}, "notes_on_the_results": {"doubts": ["The bound molecule has a bond far longer than in the gas (H–H, by 28%), so it's only loosely called whole."]}}}, "comparison": {"about": "These are calculated steps on ideal slabs, and no forecast of whether or where a film grows, even where the methods agree. A rule that we built on such steps called 22 of 50 published cases of selective deposition rightly (44%), where always saying “no selectivity” gets 25. What follows comes from the same states as the rates above. The precursor's uptake is how often an empty site gains it for at least a second. Where the bound molecule stays that long, every collision is assumed to count, less any that a calculated saddle before that state turns back. Otherwise it's the collisions times the chance of its likeliest reaction that leaves its central atom there. It has a range where a product can fall back or carry that atom off, or where the whole molecule, if it ignored its neighbours, would fill most sites but leaves within a second, as the further step that uses that state up takes a second or no time. Where r²SCAN+rVV10 has a by-product leave within that second, its calculated exit is the further step, and gives no range.", "log10_of_the_precursor's_uptake_on_Ru(0001)_over_that_on_SiO₂": {"r²SCAN+rVV10": [0.0, 0.0, 0.0], "rev-vdW-DF2": [0.0, 0.0, 0.0], "optB88-vdW": [0.0, 0.0, 0.0], "spread": [0.0, 0.0, 0.0]}, "at_250_C": "By r²SCAN+rVV10, on Ru(0001) the precursor binds by 4.5 eV and stays, and is assumed to be taken up at every collision, which is an upper limit, as any barrier on its way in is left out. On Ru(0001) its bound state already has a bond far longer than in the gas, and so is partly reacted. On SiO₂ the precursor is taken up by reacting (O–H* + Cu(dmap)₂ → O–Cu(dmap)* + Hdmap), at about 10^4 s⁻¹. Its calculated uptake is within tenfold on the two by all 3 methods. It's over 1 s⁻¹ on both by all 3 methods."}}